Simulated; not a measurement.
{"formula": "CsRb2RuF6", "space_group": "Pmmn", "property": "Bader charges", "method": {"name": "r²SCAN, with Bader's analysis of the density", "program": "our DFT code", "known_error": "In our tests on over 100 crystals, our DFT code's and VASP's mean charges of an element differed by 0.01 e in the median, and by about 0.3 e at most, in perchlorates, where our DFT code's match a calculation with all the electrons."}, "notes": ["A Bader charge is not an oxidation state: in a salt it's usually smaller, and in an alloy it also counts how the atoms share the space.", "Our own script averages the atoms' charges, and gives any maximum of the density on a bond between two like atoms of a non-metal or metalloid to those atoms.", "The remaining notes are on the crystal's structure and ground state.", "r²SCAN can choose the wrong magnetic order, or give one to a crystal that really has none."], "caution": "The crystal's structure or ground state is in some doubt; see the notes after the results.", "values": {"mean_charges_e": {"Cs": 0.93, "Rb": 0.91, "Ru": 1.77, "F": -0.75}, "mean_basin_volumes_Å3": {"Cs": 35.8, "Rb": 25.7, "Ru": 12.0, "F": 15.7}}, "structure": {"origin_choice": 2, "cell": {"a": 6.061, "b": 9.223, "c": 7.724}, "sites": [["Cs", "2a", 0.25, 0.25, 0.1683], ["Rb", "4e", 0.25, 0.042, 0.6674], ["Ru", "2b", 0.25, 0.75, 0.3227], ["F", "4e", 0.25, 0.5343, 0.3222], ["F", "4f", 0.5119, 0.25, 0.8584], ["F", "4f", 0.5195, 0.25, 0.4879]], "relaxed_in": "r²SCAN", "starting_structure": "a calculated one from the Alexandria database"}, "ground_state": {"method": "r²SCAN", "program": "our DFT code", "energy_above_hull_meV_per_atom": 35, "magnetic_order": "ferromagnetic", "kind_of_order_is_decided_in_this_method": false}, "notes_on_the_results": {"notes": ["The basins leave out 10% of the cell, where the density is under 0.001 electrons per bohr³.", "The remaining notes are on the crystal's structure and ground state.", "The magnetic order is undecided, since the lowest states are too close to rank with confidence.", "Without a U, the gap in r²SCAN of a compound with moments on an open d shell can be several times too narrow.", "The ground state leaves out spin–orbit coupling, which is strong on Ru, and can change or remove the moments, and with them the order and any gap."]}, "run_times": {"this_property": ["Our DFT code, r²SCAN single point with Bader charges (20 atoms, 90 k-points, spin-polarised): 36 s on 16 vCPUs (Intel Xeon)."]}}